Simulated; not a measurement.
{"formula": "SnO2", "space_group": "P4_2/mnm", "property": "point defect", "of": {"defect": "Pt on Sn's site"}, "method": {"name": "HSE06 supercell at one k-point, with the atoms relaxed from where r²SCAN left them after a search in PBEsol, and corrected for its size", "program": "VASP 6.6.1, with our DFT code for the band gap and the permittivities, and pydefect 0.10.1 for the correction", "known_error": "Twelve levels of V to Ni in five semiconductors, none an oxide or halide, lay 0.2 eV too near the valence band on average and up to 0.75; those tests had no relaxation in the hybrid and no 4d or 5d guest. This method failed a later check on impurities of many sorts, though it would have passed without the cases in Ge. It missed 11 of 52 measured levels, and we allowed at most a fifth. With each missed one put at a band edge, it was off by 17% of the gap on average, and a guess of mid-gap by 24%. That leaves out 54 more, which it hadn't settled or hadn't been run for. Of the 33 in hosts other than Ge it missed 2, and was off by 9%, against that guess's 24%."}, "notes": ["Charges from +2 to −2 were calculated, in a supercell of 72 atoms whose images lie 9.5 Å apart. There, at one mean-value k-point, away from Γ, VASP relaxed 17 defect structures with PBEsol, and then, with r²SCAN, the best at each charge that the defect held. A relaxation stops, often at its first step in the second functional, once it is predicted to gain under 4 meV more in the first or 8 meV in the second, and that gain is counted. One that runs out of steps may have up to 50 meV left. The size correction (after Kumagai and Oba) uses a static permittivity of 9.6 to 11.9 by axis.", "Where Pt has a partly filled d or f shell, its levels are less sure, since its starting structures and spins come from semilocal functionals, and a hybrid too can misplace such a shell.", "Each charge's spin was chosen at a k-point that splits degenerate levels, and in PBEsol unless another came close there, so a higher one may be the true one. An electron that might trap itself beside it wasn't sought. Only the nearest neighbours are listed, so longer bonds may be left out.", "Spin–orbit coupling is left out, though it is strong in the 5d shell of Pt, so any level or spin that involves that shell is less sure.", "The remaining notes are on the crystal's structure and ground state.", "The gap of an oxide of Zn, Cd, In or tetravalent Sn in r²SCAN is often half the real one."], "caution": "Some of these results are doubtful; see the notes after them.", "structure": {"cell": {"a": 4.76, "c": 3.201}, "sites": [["Sn", "2a", 0, 0, 0], ["O", "4f", 0.3059, 0.3059, 0]], "relaxed_in": "r²SCAN", "starting_structure": "a measured one from the Crystallography Open Database"}, "values": {"host_band_gap_eV": 2.84, "stable_charges": [1, 0], "transition_levels": [{"charges": "+1/0", "above_valence_band_eV": 0.77, "below_conduction_band_eV": 2.07}], "capture_of_a_carrier": {"charge_before": 1, "captures": "electron", "zero_phonon_line_eV": 2.07, "relaxation_energy_eV": 0.71, "mean_phonon_energy_meV": 83, "huang_rhys_factor": 8.6, "classical_barrier_to_nonradiative_capture_eV": 0.65, "emission_peak_if_radiative_eV": 1.36, "emission_width_at_300_K_eV": 0.6}}, "ground_state": {"method": "r²SCAN", "program": "our DFT code", "energy_above_hull_meV_per_atom": 0, "magnetic_order": "none"}, "notes_on_the_results": {"notes": ["VASP then relaxed the perfect cell and three of the defect's structures in HSE06, on the same lattice. The perfect cell's atoms hardly moved. The valence-band top is the perfect cell's highest level, moved by r²SCAN's step from its k-point to the true top, and the gap of 2.8 eV is HSE06's by our DFT code. These values leave out spin–orbit coupling, which hardly changes the ground state's gap.", "With r²SCAN, VASP also ran the states that are stable or nearly so in a larger supercell, of 144 atoms whose images lie 13.5 Å apart, but not every run there finished and came to rest. So they all keep the first cell's energies.", "As the Fermi level rises through the gap, the defect's charge goes from +1 to 0. (+1/0) lies 0.77 eV above the valence-band top and 2.07 eV below the conduction-band bottom. No negative state was found to be stable in the gap.", "Counting from the valence-band top, the study from r²SCAN's energies, in the same gap, has (+2/+1) at 0.27 eV; (+1/0) at 1.22 eV.", "At a charge of 0, it has 6 O at 2.02 Å, where Sn had 6 O at 2.06 Å. At a charge of +1, with one unpaired electron and 46% of the atoms' spin on one Pt, it has 6 O at 1.95 to 2.00 Å, where Sn had 6 O at 2.06 Å.", "The defect's own relaxation in HSE06 gained 0.09 eV at +2, 0.03 eV at +1 and 0.01 eV at 0.", "At a charge of +1 the defect can capture an electron from the conduction-band bottom, which frees 2.07 eV. The atoms then move, by 1.0 amu^½ Å in mass-weighted distance, and give 0.71 eV to phonons, so the emission peaks at 1.36 eV. Of that relaxation, 0.31 eV is the correction for the cell's size, mostly for the ions' polarisation beyond it. The motion and its forces are only those within the cell. By the forces that set off that motion, the phonons' mean energy is 83 meV, and so the Huang–Rhys factor is 8.6. That makes the band 0.57 eV wide at half its height in the cold, and 0.60 eV at 300 K. The two states' parabolas cross 0.65 eV up, which is the classical barrier to capture without light. Any error in HSE06's gap passes into these energies. Stiff modes rule the phonons' mean energy, so the Huang–Rhys factor is a lower bound. This isn't the light of a transition within Pt's own d or f shells, which wasn't calculated. In our one test, HSE06 put the emission of C in GaN 0.6 eV too low.", "HSE06 often makes so wide a gap too narrow, by a few tenths of an eV or, in the widest, by over 2 eV, so levels may lie further from one edge or both than is given, and one just inside the true gap may be missed.", "The functionals r²SCAN and HSE06 agree that this defect can turn positive (a donor level), but not on its charges: in r²SCAN it is stable at a charge of +2, +1 and 0; in HSE06 at +1 and 0. A level counts here however deep it is, and needn't dope the crystal. The one level that can be compared is (+1/0): r²SCAN and HSE06 put it 43% and 27% of the way up their gaps, and differ by 16% of the gap. These results aren't independent: the hybrid starts from r²SCAN's structures and spins and tries no other charge, and r²SCAN takes HSE06's band edges. The defect wasn't calculated in DD-RSH-CAM.", "Across a series of dopants on Sn's site in this crystal, r²SCAN, HSE06 and DD-RSH-CAM only partly agree on the trend of the levels that all three give as values. Among 12 dopants, 15 pairs of those levels have the same charges and lie at least 5% of the gap apart in some functional, and all three put 10 of these pairs in the same order. That leaves out any level that one of them doesn't settle, on which they may agree less. On whether a dopant can turn positive, negative, both or neither anywhere in the gap, they agree for 8 of the 12 whose stable charges all three give."]}, "run_times": {"this_property": ["Our DFT code, r²SCAN single point (6 atoms, 175 k-points): 2 s on 4 vCPUs (AMD EPYC).", "Our DFT code, HSE06 single point (6 atoms, 175 k-points): 9 s on 16 vCPUs (AMD EPYC).", "Our DFT code, r²SCAN single point with band energies (6 atoms, 250 k-points, bands at 4 k-points): 5 s on 4 vCPUs (AMD EPYC).", "Our DFT code, r²SCAN DFPT Γ-point phonons, permittivity and Born charges with their ground state (6 atoms, 192 k-points, further k-points of its own for the field's response): 4 s on one H100 GPU.", "pydefect, finite-size charge corrections, 20 runs: 2 to 3 s each on 4 vCPUs, summing to 51 s.", "Its runs, timed or not, include those on the perfect crystal, and the semilocal search for the defect's structures."]}}